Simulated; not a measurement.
{"formula": "LiTlPo", "space_group": "P4/nmm", "property": "electric field gradients and quadrupole couplings", "method": {"name": "r²SCAN+rVV10", "program": "dft", "known_error": "In our tests on 74 crystals, 83 quadrupole couplings of various elements lay typically 10% from the measured ones, and within 25% four times in five, though small ones can be far off."}, "notes": ["The gradients are for atoms at rest. Vzz is the tensor's principal value of largest size. A coupling is the size of eQVzz/h, for the isotope's tabulated quadrupole moment Q (Stone, IAEA, INDC(NDS)-0833, 2021).", "Spin–orbit coupling is left out, which can move the gradients at and beside Tl and Po. In our tests it moved some heavy elements' by next to nothing, and Bi's in Bi₂Se₃ by over half.", "We haven't compared a gradient at Tl and Po with measurement, so the known error doesn't cover it.", "The remaining notes are on the crystal's structure and ground state.", "Nearly all the compounds of Po from which the hull is built are copies of like elements' compounds, so a missing competing phase is likelier than usual.", "The ground state's two gaps alone don't show whether spin–orbit coupling has inverted the bands.", "Without spin–orbit coupling, the gap in r²SCAN+rVV10 of a compound of Pb, Bi or Po can be far wider than the real one, as it is in PbTe and Bi₂Te₃.", "With spin–orbit coupling a gap in r²SCAN+rVV10 is usually too narrow, unless the bands are inverted, so it needn't be nearer the real one than the gap without."], "values": {"sites": {"Li": {"Vzz_1e21_V_per_m2": 0.027, "asymmetry": 0.0, "Vzz_axis": "along c", "isotope": "7Li", "quadrupole_coupling_size_MHz": 0.026, "highest_NQR_line_MHz": 0.013}, "Tl": {"Vzz_1e21_V_per_m2": -3.0, "asymmetry": 0.0}, "Po": {"Vzz_1e21_V_per_m2": 6.6, "asymmetry": 0.0}}}, "structure": {"origin_choice": 2, "cell": {"a": 4.886, "c": 7.477}, "sites": [["Li", "2a", 0.75, 0.25, 0], ["Tl", "2c", 0.25, 0.25, 0.3328], ["Po", "2c", 0.25, 0.25, 0.7862]], "relaxed_in": "r²SCAN+rVV10", "starting_structure": "a guess, made by putting other elements into another crystal's structure, with its cell estimated from like compounds, by learned potentials and a fit to DFT's volumes"}, "ground_state": {"method": "r²SCAN+rVV10", "program": "dft", "energy_above_hull_meV_per_atom": 8, "magnetic_order": "none"}, "run_times": {"this_property": ["r²SCAN+rVV10 single point with electric field gradients (6 atoms, 216 k-points): 10 s on 4 vCPUs (Intel Xeon)."]}}